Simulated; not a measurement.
{"what": "The passage of one Ru atom through monolayer 1T-SnS₂ with no defect.", "series": ["Metals through monolayer 1T-SnS₂ with no defect (the metal changes)", "Ru through openings in monolayer 1T-SnS₂ (the opening changes)", "Ru through sheets with no defect (the sheet changes)"], "method": "Plane-wave PAW DFT in our DFT code, with a smooth cutoff about 450 eV, Gaussian smearing of 0.01 eV, a dipole correction and a search for lower electronic states at each minimum and top. Structures, and every value that names no other method, are from r²SCAN+rVV10 on Γ alone, at its own lattice constant. The values of HSE06+rVV10, rev-vdW-DF2, RPBE are single points at those structures, and not their own minima or saddles. HSE06's rVV10 has our DFT code's own fitted damping. RPBE has no dispersion. Each value under energies includes the change that r²SCAN+rVV10 gave on a Γ-centred 3×3 k-mesh. The periodic cell is neutral, with one guest, and the sheet free-standing, with no substrate, metal film or field. Energies are static, with no zero-point or thermal terms, and with collinear spin and no spin–orbit coupling.", "search": "The learned potential PET-MAD-S 1.6 proposed the structures: it dropped the atom on up to ten spots of each face (or of one, where they're alike) and put it at 16 random places in the sheet, all within 2.4 Å of the cell's middle, and relaxed 7 ways through, of which 2 had their minima relaxed in DFT. The minima and tops given here were then relaxed in r²SCAN+rVV10, with every atom free and the cell fixed, the tops by a climbing elastic band. The atom was also dropped on any of the usual sites that those lacked in r²SCAN+rVV10 itself. The path is the lowest over all those hops, which may be joined through copies by symmetry. Hops that looked far lower than the highest weren't climbed. No path was tried on which the atom stays behind in place of one of the sheet's, so a lower route may exist.", "lab_check": "The barriers are unchecked, as we found no measured one for a metal's passage through a known opening. Against related measurements, mostly on supported sheets or bulk crystals, r²SCAN+rVV10 missed two of our marks. Taking a top under the free atom's energy plus 0.3 eV as passable, it gave 4 of 5 reported outcomes (3 of them inferred with DFT's help), but not the only one that was blocked, Au at bilayer silica. For K on graphene it gave a binding 46% (0.46 eV) stronger, and a height just over 7% lower, than those on graphite, against marks of 25% and 7%. It met our marks on 6 bond lengths in graphene's holes (1.2% off on average; 4 are EXAFS fits of N-doped carbon powders) and on adatoms' sites and magnetism (5 of 6 right, but not Co's site).", "known_errors": "The search can miss a lower path or minimum. A second one, with other random starts and twice the effort, moved 5 of 58 random cases' barriers by over 0.1 eV: one down by 0.4 eV (53%), and four up by 8 to 14%. Another learned potential led DFT to a barrier over 0.1 eV lower in 2 of 27 (by 4 to 5%), and to such a deeper minimum in 1 of 28 (by 7% of its binding). Cells about twice as large moved 10 barriers by 0.05 eV on average (1.5% of their mean, but 45% of the smallest), and their binding energies by up to 7%, though the cases that depend most on the k-mesh weren't among them. In 4 cases VASP, on the same structures, differed by up to 0.02 eV in the barrier (at most 8%) and up to 0.13 eV in the binding energy (29% of that one).", "definitions": "A minimum counts if the guest has pulled none of the sheet's atoms from its place, or else only where no other was found. A landing is the lowest such one that an atom dropped from that side relaxed into, which can lie within the sheet, or at which the proposed paths stopped at over 2.0 Å from the middle on that side, if the way from there has the same top. A barrier is the path's top over that landing, so it leaves out the energy to get away again afterwards. The binding energy is the free atom's and the empty sheet's, less that of the deepest minimum that counts, which needn't lie on the path. A height is over the sheet's middle plane, as that lies about the atom. The solid metal is hcp Ru. An atom is out of its place if it has lost over half of its bonds or, except at a landing, if the guest has taken its site. Such exchanges weren't searched for, and can lie much deeper.", "doubts": ["Some of these results are doubtful; see the notes after them."], "empty_sheet": {"cell": "Sn16S32", "unstrained_lattice_constant_A": 3.655, "faces_are_alike": true, "widest_straight_channel_radius_to_the_nuclei_A": 1.21, "cell_moment_muB": {"r²SCAN+rVV10": 0.0, "HSE06+rVV10": 0.0, "rev-vdW-DF2": 0.0, "RPBE": 0.0}, "highest_filled_and_lowest_empty_level_from_the_upper_vacuum_eV": {"r²SCAN+rVV10": [-7.16, -5.14], "HSE06+rVV10": [-7.49, -4.97]}}, "free_atom_moment_muB": {"r²SCAN+rVV10": 4.0, "HSE06+rVV10": 4.0, "rev-vdW-DF2": 4.0, "RPBE": 4.0}, "outcome": "In r²SCAN+rVV10 the cell's moment is 0 μB at the upper landing and 2 at the top, so the barrier assumes that the spin changes freely on the way.", "energies": {"barrier_from_above_eV": {"r²SCAN+rVV10": 1.82, "HSE06+rVV10": 1.79, "rev-vdW-DF2": 2.04, "RPBE": 1.94}, "binding_energy_eV": {"r²SCAN+rVV10": 4.72, "HSE06+rVV10": 4.15, "rev-vdW-DF2": 5.58, "RPBE": 4.44}, "top_over_the_free_atom_eV": {"r²SCAN+rVV10": -2.9, "HSE06+rVV10": -2.36, "rev-vdW-DF2": -3.54, "RPBE": -2.5}, "deepest_minimum_over_the_solid_metal_eV": {"r²SCAN+rVV10": 1.95}, "top_over_the_solid_metal_eV": {"r²SCAN+rVV10": 3.77}}, "rates": {"about": "log₁₀ of the passages a second of an atom at the upper landing, by Arrhenius's law with an assumed, and not calculated, attempt frequency of 10¹³ per second. It leaves out getting away on the far side, and the atom's leaving by easier ways.", "at_100_C": {"r²SCAN+rVV10": -11.6, "HSE06+rVV10": -11.2, "rev-vdW-DF2": -14.6, "RPBE": -13.2, "spread_in_decades": 3.4}, "at_400_C": {"r²SCAN+rVV10": -0.6, "HSE06+rVV10": -0.4, "rev-vdW-DF2": -2.3, "RPBE": -1.5, "spread_in_decades": 1.9}}, "landing_from_above": {"nearest_neighbours_A": {"S": [2.21, 2.21, 2.29], "Sn": [2.47]}, "guest_hirshfeld_moment_muB": 0.0, "guest_bader_charge_e": 0.37, "sheet_bonds_opened": ["S–Sn from 2.57 to 3.24 Å", "S–Sn from 2.57 to 3.24 Å", "S–Sn from 2.57 to 3.44 Å"], "largest_move_of_a_sheet_atom_A": 0.82, "cell_moment_muB": {"r²SCAN+rVV10": 0.0, "HSE06+rVV10": 0.0, "rev-vdW-DF2": 0.0, "RPBE": 0.0}, "highest_filled_and_lowest_empty_level_from_the_upper_vacuum_eV": {"r²SCAN+rVV10": [-5.76, -5.22], "HSE06+rVV10": [-5.92, -5.03]}}, "top_of_the_path": {"height_A": -0.98, "nearest_neighbours_A": {"S": [2.08], "Sn": [2.52, 2.56, 2.58]}, "guest_hirshfeld_moment_muB": 0.9, "guest_bader_charge_e": 0.01, "sheet_bonds_opened": ["S–Sn from 2.57 to 3.53 Å", "S–Sn from 2.57 to 4.18 Å", "S–Sn from 2.57 to 3.75 Å"], "largest_move_of_a_sheet_atom_A": 1.55, "cell_moment_muB": {"r²SCAN+rVV10": 2.0, "HSE06+rVV10": 2.0, "rev-vdW-DF2": 2.0, "RPBE": 2.0}, "highest_filled_and_lowest_empty_level_from_the_upper_vacuum_eV": {"r²SCAN+rVV10": [-6.01, -5.35], "HSE06+rVV10": [-6.5, -5.13]}, "energy_of_bending_the_sheet_alone_eV": 4.65}, "path": {"about": "From above to below, in r²SCAN+rVV10, without the finer mesh. Energies count from the landing from above, and the images' include the smearing's entropy.", "steps": [{"minimum_eV": 0.0, "nearest_neighbours_A": {"S": [2.21, 2.21, 2.29], "Sn": [2.47]}}, {"hop": "a copy of another by symmetry", "top_eV": 1.24, "images_height_A": [2.07, 2.04, 1.96, 1.91, 1.67, 1.62, 1.09], "images_eV": [0.0, -0.04, 0.43, 0.51, 1.24, 0.64, 0.57], "images_cell_moment_muB": [0.0, 0.0, 0.0, 0.0, 0.0, 0.0, 2.0]}, {"minimum_eV": 0.57, "height_A": 1.09, "nearest_neighbours_A": {"S": [2.21, 2.48, 2.48, 2.69], "Sn": [2.52, 2.52, 2.98]}}, {"hop": "climbed", "top_eV": 0.75, "images_height_A": [1.09, 0.94, 0.64, 0.41, 0.47], "images_eV": [0.57, 0.62, 0.75, 0.58, 0.58], "images_cell_moment_muB": [2.0, 2.0, 2.0, 2.0, 2.0]}, {"minimum_eV": 0.58, "height_A": 0.44, "nearest_neighbours_A": {"S": [2.18, 2.51, 2.55, 2.55], "Sn": [2.5, 2.5, 2.51]}}, {"hop": "climbed", "top_eV": 1.75, "images_height_A": [0.47, 0.37, 0.12, -0.98, -0.92, -0.94, -1.09], "images_eV": [0.58, 0.69, 1.49, 1.75, 1.33, 1.43, 0.57], "images_cell_moment_muB": [2.0, 2.0, 2.0, 2.0, 2.0, 2.0, 2.0], "its_dips_relaxed": [{"minimum_eV": 1.15, "height_A": -0.97, "nearest_neighbours_A": {"S": [2.1, 2.4, 2.69], "Sn": [2.53, 2.58, 2.93]}}]}, {"minimum_eV": 0.57, "height_A": -1.09, "nearest_neighbours_A": {"S": [2.21, 2.48, 2.48, 2.69], "Sn": [2.52, 2.52, 2.98]}}, {"hop": "climbed", "top_eV": 1.24, "images_height_A": [-1.09, -1.62, -1.67, -1.91, -1.96, -2.04, -2.07], "images_eV": [0.57, 0.64, 1.24, 0.51, 0.43, -0.04, 0.0], "images_cell_moment_muB": [2.0, 0.0, 0.0, 0.0, 0.0, 0.0, 0.0]}, {"minimum_eV": 0.0, "nearest_neighbours_A": {"S": [2.21, 2.21, 2.29], "Sn": [2.47]}}], "higher_paths_tops_eV": [1.93, 2.02]}, "structures": {"about": "Cartesian positions in Å, from r²SCAN+rVV10, of the guest and of 24 of the sheet's atoms about its way.", "cell": [[14.62, 0.0, 0.0], [-7.31, 12.662, 0.0], [0.0, 0.0, 17.0]], "empty": ["Sn -0.91 1.58 0.00", "S 0.91 0.53 1.46", "S -0.91 -0.53 -1.46", "S -0.91 3.69 1.46", "S -2.74 2.64 -1.46", "Sn 2.74 -4.75 0.00", "Sn 0.91 -1.58 0.00", "S 2.74 -2.64 1.46", "S 0.91 -3.69 -1.46", "Sn 2.74 1.58 0.00", "S 4.57 0.53 1.46", "S 2.74 -0.53 -1.46", "Sn 0.91 4.75 0.00", "S 2.74 3.69 1.46", "S 0.91 2.64 -1.46", "Sn 4.57 -1.58 0.00", "S -4.57 -2.64 1.46", "Sn -4.57 1.58 0.00", "S -2.74 0.53 1.46", "S -4.57 -0.53 -1.46", "Sn -0.91 -4.75 0.00", "Sn -2.74 -1.58 0.00", "S -0.91 -2.64 1.46", "S -2.74 -3.69 -1.46"], "landing_from_above": ["Ru 0.82 -1.63 1.65", "Sn -0.89 1.59 0.06", "S 1.07 0.56 1.60", "S -1.08 -0.47 -1.66", "S -0.91 3.71 1.55", "S -2.72 2.65 -1.39", "Sn 2.76 -4.74 0.06", "Sn 0.90 -1.59 -0.82", "S 2.85 -2.52 1.60", "S 0.88 -3.86 -1.66", "Sn 2.76 1.62 -0.03", "S 4.58 0.53 1.43", "S 2.86 -0.46 -1.68", "Sn 0.91 4.75 0.05", "S 2.75 3.72 1.49", "S 0.92 2.67 -1.45", "Sn 4.61 -1.58 -0.03", "S -4.58 -2.64 1.47", "Sn -4.56 1.58 0.04", "S -2.74 0.46 1.49", "S -4.58 -0.52 -1.45", "Sn -0.95 -4.77 -0.01", "Sn -2.78 -1.60 -0.01", "S -1.16 -2.78 1.67", "S -2.76 -3.70 -1.48"], "top_of_the_path": ["Ru -0.73 -0.82 -0.96", "Sn -1.00 1.58 -0.11", "S 0.98 0.53 1.59", "S -0.80 -0.43 -3.00", "S -0.93 3.58 1.43", "S -2.82 2.68 -1.52", "Sn 2.77 -4.83 0.06", "Sn 1.29 -1.68 0.40", "S 2.97 -2.77 1.72", "S 1.01 -3.65 -1.35", "Sn 2.74 1.59 0.11", "S 4.60 0.53 1.56", "S 2.80 -0.57 -1.32", "Sn 0.92 4.71 0.01", "S 2.75 3.72 1.53", "S 0.97 2.64 -1.44", "Sn 4.67 -1.58 0.11", "S -4.56 -2.63 1.41", "Sn -4.62 1.62 0.01", "S -2.90 0.54 1.44", "S -4.78 -0.47 -1.58", "Sn -0.91 -4.67 0.00", "Sn -3.02 -1.54 -0.20", "S -0.92 -2.48 1.34", "S -2.79 -3.77 -1.52"]}, "notes_on_the_results": {"doubts": ["The finer k-mesh moved r²SCAN+rVV10's binding energy from 4.97 to 4.72 eV, so it probably depends on the cell's size too."]}, "run_times": ["relaxation with r²SCAN+rVV10 in our DFT code (3 atoms): 7 s on 8 vCPUs (AMD EPYC).", "starting structures, relaxed by the learned potential PET-MAD-S 1.6 (48 atoms): 23 s on 4 vCPUs (AMD EPYC).", "r²SCAN+rVV10 relaxations in our DFT code, with searches for lower electronic states, 18 runs (48 to 49 atoms): 19 to 384 s each on 16 vCPUs (AMD EPYC).", "a search for resting places and paths, by the learned potential PET-MAD-S 1.6 (49 atoms): 730 s on 8 vCPUs (Intel Xeon).", "r²SCAN+rVV10 climbing elastic band in our DFT code, with a search for lower electronic states at its top, 14 runs (49 atoms): 149 to 737 s each on 16 vCPUs (AMD EPYC).", "single points in our DFT code, with searches for lower electronic states, by r²SCAN+rVV10, rev-vdW-DF2, RPBE, 4 runs (1 to 49 atoms): 30 to 255 s each on 16 vCPUs (AMD EPYC).", "HSE06+rVV10 single point in our DFT code, started from r²SCAN+rVV10's, with searches for lower electronic states, 4 runs (1 to 49 atoms): 20 to 30 s each on one H200.", "single points in our DFT code, with searches for lower electronic states, by r²SCAN+rVV10 (48 atoms): 154 s on 16 vCPUs (AMD EPYC).", "r²SCAN+rVV10 relaxation of the solid metal in our DFT code (2 atoms): 10 s on 8 vCPUs (AMD EPYC)."]}